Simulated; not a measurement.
{"fragment": "C", "formula": "C", "covered_by": "Si*, 15 in the cell, or 12.8 a nm²", "face": "CoSi(100)", "about": "Part of a network of reactions for the thermal atomic layer deposition of CoSi on itself. The slab was cut from the crystal at rev-vdW-DF2's lattice (a = 4.419 Å), and is 7.5 Å thick, with its lowest 50% of atoms held and Co and Si outermost. In rev-vdW-DF2 it had the lowest surface energy, by only 1 to 3%, of 29 endings of 6 low-index faces that aren't polar, each in its smallest cell, at chemical potentials midway between those of the film's equilibria with its two neighbouring solids. In rev-vdW-DF2's tests of this slab with Cl, CO and an adatom, a finer k-mesh than the energies' moved an energy of adsorption by up to 0.008 eV (0.5%), a wider cell (where the site was the same) by 0.005 eV (0.3%), and more held layers by 0.01 eV (0.7%), where the percentages are of those energies' mean size. The clean slab has no moment in rev-vdW-DF2, but r²SCAN+rVV10 has a magnetic state that is 20 meV an atom lower, which isn't used.", "method": "Plane-wave PAW DFT in our DFT code. rev-vdW-DF2 made the structures and vibrations, from starts that learned potentials proposed, and r²SCAN+rVV10, optB88-vdW and RPBE are single points on those structures. optB88-vdW is close kin to rev-vdW-DF2, so their agreement shows little. RPBE has no dispersion, so it binds large fragments too weakly, to the slab and to each other. A star marks what is adsorbed. Energies are electronic, with no zero-point energy unless they say so. PET-MAD ran with D3 dispersion. The slab is Co48Si48, with its lowest 48 atoms held, in a cell of 1.17 nm² by 22.5 Å, with a dipole correction. Its k-mesh is 2×2 shifted for structures and 3×3 for energies, which are extrapolated from a Gaussian smearing of 0.2 eV. Each energy had a search for lower electronic states. rev-vdW-DF2's also tested for a magnet, and the other methods have spin only where it found one. In a bond or a structure the slab's atoms are marked (s) and the layer's (l), and z is from the slab's highest atom under the layer alone. Atoms count as bonded within 1.22 times the sum of their covalent radii plus 0.1 Å, and hollows of different stacking aren't told apart. Wavenumbers are with the slab held still, so by the reduced mass the stretch of a bond to one of its atoms is too low, by up to about half where that atom is much the lighter. The layer is held still too, so the stretch of a heavy atom's bond to one of its light atoms can be several times too low. The layer serves as the surface. Its atoms stay near their places in the lowest arrangement found in which all touch the slab, and none of the slab's moves by over about 1.8 Å. Each energy is taken against that layer alone. Whatever the equation names is added to the whole layer. Whether such a layer would form, or last at a process's temperature, isn't tested here.", "the_layer_alone_in_rev-vdW-DF2": {"copies_by_their_bonds": {"Si to 1 Co and 1 Si": 6, "Si to 1 Co": 6, "Si to 1 Co and 2 Si": 3}, "contacts_of_bonding_length_between_copies": {"Si–Si": 21}}, "known_errors": ["Against 9 binding energies of H, O and small molecules on Ru, Rh and Ir, derived from measurements, the mean absolute error was 0.33 eV (29% of the mean size) in rev-vdW-DF2, 0.49 (43%) in r²SCAN+rVV10, 0.33 (29%) in optB88-vdW and 0.29 (25%) in RPBE. In rev-vdW-DF2, all of them were too strong. RPBE's error is mostly that of NH₃ and two alkanes, which it binds too weakly or not at all. In rev-vdW-DF2, 7 differences between them of over 0.2 eV (0.61 on average) were 25% off, and 100% had the right sign. So rev-vdW-DF2 missed our pass mark (0.2 eV and 25%, with differences under 50% off and 85% right in sign). Trends between faces are barely tested. No measured case had a halogen, a precursor or a large ligand, or was on Mo or a compound.", "That check is of clean faces. Among spectators only two values were checked, water's binding among O on Ru and CO's barrier to burning among O on Rh (with 0.44 of a layer, against the measured 0.5), and the mean absolute error was 0.18 eV (20% of the mean size) in rev-vdW-DF2, 0.33 (37%) in r²SCAN+rVV10, 0.18 (21%) in optB88-vdW and 0.27 (30%) in RPBE. These are too few for a pass.", "A lower arrangement may exist. A fragment that is no step's reactant has seldom had such a start.", "Of 161 random states and tops on covered faces, a search twice as long from another seed found one lower by over 0.1 eV for 29 (18%), by 1.12 eV at most, and only a higher one for 25. It found one for 1 of the 2 that had none.", "In 14 random cases with no spin in the narrower cells, VASP's r²SCAN+rVV10 gave the saddles' heights over their two ends within 0.008 eV of this program's on average (1.0% of their mean size), and 0.04 eV at worst."], "search": "The learned potential PET-MAD relaxed 32 starts. Another learned potential relaxed the lowest again, with more starts. DFT relaxed 6 of the proposed structures.", "reaction": "CH4(g) → C* + 2 H2(g)", "its_energy_eV": {"covered": {"rev-vdW-DF2": 2.21, "r²SCAN+rVV10": 2.39, "optB88-vdW": 2.24, "RPBE": 2.46, "range": "0.25 eV, 11% of their mean size (0.18 eV without RPBE)", "signs": "agree"}, "clean": {"rev-vdW-DF2": 2.56, "r²SCAN+rVV10": 2.78, "optB88-vdW": 2.52, "RPBE": 3.09}}, "rise_from_the_clean_face_eV": {"rev-vdW-DF2": -0.35, "r²SCAN+rVV10": -0.39, "optB88-vdW": -0.28, "RPBE": -0.63, "range": "0.35 eV, 85% of their mean size (0.11 eV without RPBE)", "signs": "agree"}, "in_rev-vdW-DF2": {"bonded": "C to 1 Co and 4 Si", "bonded_on_the_clean_face": "C to 3 Co and 2 Si", "bonds_to_the_slab_Å": {"C1–Si(l)": [1.92, 1.96, 2.08], "C1–Si(s)": [1.94], "C1–Co(s)": [2.16]}, "bader_charge_e": -2.32, "work_function_eV": {"the_layer_alone": 4.51, "with_it": 4.56}, "wavenumbers_cm-1": "430 488 683", "structure_Å": "C1 0.00 0.00 1.44; Si(s) 0.68 -0.71 -0.24; Co(s) -0.32 1.57 -0.02; Si(l) -1.49 1.35 1.99; Si(l) -0.96 -1.71 1.46; Si(l) 1.71 0.86 1.55"}, "notes_on_the_results": {"doubts": ["C* moves an atom of the slab or the layer by 0.78 Å, so it doesn't simply lie on the face as that was cut.", "C* on the clean face moves an atom of the slab by 0.83 Å, so it doesn't simply lie on the face as that was cut."]}, "run_times": ["a search for a fragment's layers with the learned potential PET-MAD (120 atoms): 4,148 s on 16 vCPUs (AMD EPYC).", "anneals by molecular dynamics, and relaxations with a learned potential, and not DFT (111 atoms): 168 s on one shared H100.", "relaxations with a learned potential, and not DFT, 2 runs (111 to 112 atoms): 1 to 3 s each on one shared H100.", "rev-vdW-DF2 relaxation of a slab in our DFT code, 10 runs (111 to 112 atoms): 63 to 335 s each on 16 vCPUs (AMD EPYC, Intel Xeon).", "rev-vdW-DF2 single point on a slab in our DFT code, with a search for lower electronic states, 3 runs (111 to 112 atoms): 65 to 964 s each on 16 vCPUs (AMD EPYC, Intel Xeon).", "a search for a fragment's poses with the learned potential PET-MAD (112 atoms): 128 s on 16 vCPUs (AMD EPYC).", "r²SCAN+rVV10 single point on a slab in our DFT code, with a search for lower electronic states, 2 runs (111 to 112 atoms): 182 to 265 s each on 16 vCPUs (AMD EPYC).", "optB88-vdW single point on a slab in our DFT code, with a search for lower electronic states, 2 runs (111 to 112 atoms): 66 to 69 s each on 16 vCPUs (AMD EPYC).", "RPBE single point on a slab in our DFT code, with a search for lower electronic states, 2 runs (111 to 112 atoms): 77 to 140 s each on 16 vCPUs (AMD EPYC, Intel Xeon).", "rev-vdW-DF2 force constants of an adsorbate by finite differences in our DFT code (112 atoms): 171 s on 16 vCPUs (Intel Xeon)."]}